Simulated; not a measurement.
{"fragment": "Ir(CH2CHCHCH2)Cp", "formula": "IrC9H11", "covered_by": "CO*, 9 in the cell, or 5.6 a nm²", "abbreviations": {"Cp": "cyclopentadienyl, C5H5"}, "face": "Ir(111)", "about": "Part of a network of reactions for the thermal atomic layer deposition of Ir on itself. The slab was cut from the crystal at rev-vdW-DF2's lattice (a = 3.859 Å), and is 11.1 Å thick, with its lowest 67% of atoms held. In rev-vdW-DF2's tests of this slab with Cl, CO and an adatom, a finer k-mesh than the energies' moved an energy of adsorption by up to 0.02 eV (1.0%), a wider cell (where the site was the same) by 0.05 eV (2.3%), and more held layers by 0.06 eV (2.9%), where the percentages are of those energies' mean size.", "method": "Plane-wave PAW DFT in our DFT code. rev-vdW-DF2 made the structures and vibrations, from starts that learned potentials proposed, and r²SCAN+rVV10, optB88-vdW and RPBE are single points on those structures. optB88-vdW is close kin to rev-vdW-DF2, so their agreement shows little. RPBE has no dispersion, so it binds large fragments too weakly, to the slab and to each other. A star marks what is adsorbed. Energies are electronic, with no zero-point energy unless they say so. PET-MAD ran with D3 dispersion. The slab is Ir150, with its lowest 100 atoms held, in a cell of 1.61 nm² by 32.5 Å, with a dipole correction. Its k-mesh is 2×2 shifted for structures and 3×3 shifted for energies, which are extrapolated from a Gaussian smearing of 0.2 eV. Each energy had a search for lower electronic states. rev-vdW-DF2's also tested for a magnet, and the other methods have spin only where it found one. In a bond or a structure the slab's atoms are marked (s) and the layer's (l), and z is from the slab's highest atom under the layer alone. Atoms count as bonded within 1.22 times the sum of their covalent radii plus 0.1 Å, and hollows of different stacking aren't told apart. Wavenumbers are with the slab held still, so by the reduced mass the stretch of a bond to one of its atoms is too low, by up to about half where that atom is much the lighter. The layer is held still too, so the stretch of a heavy atom's bond to one of its light atoms can be several times too low. The layer's copies are spectators, and whatever the equation names is added to them. Every structure has that same count, which stay whole on the slab but are arranged anew, and its energy is taken against the layer alone, as its own search arranged it, which needn't be the lowest way. What is added can squeeze the spectators into the rest of a small cell, which can cost more than on a wide face at this coverage. Only a metal atom that is added, bare or in a complex, may bond to spectators, and not if one of its ligands is their like. Any other bond to one counts as another species, and so as another step. Whether such a layer would form, or last at a process's temperature, isn't tested here.", "the_layer_alone_in_rev-vdW-DF2": {"copies_by_their_bonds": {"C to 1 Ir": 9}}, "known_errors": ["Against 9 binding energies of H, O and small molecules on Ru, Rh and Ir, derived from measurements, the mean absolute error was 0.33 eV (29% of the mean size) in rev-vdW-DF2, 0.49 (43%) in r²SCAN+rVV10, 0.33 (29%) in optB88-vdW and 0.29 (25%) in RPBE. In rev-vdW-DF2, all of them were too strong. RPBE's error is mostly that of NH₃ and two alkanes, which it binds too weakly or not at all. In rev-vdW-DF2, 7 differences between them of over 0.2 eV (0.61 on average) were 25% off, and 100% had the right sign. So rev-vdW-DF2 missed our pass mark (0.2 eV and 25%, with differences under 50% off and 85% right in sign). Trends between faces are barely tested. No measured case had a halogen, a precursor or a large ligand, or was on Mo or a compound.", "In all 26 whole reactions that were checked against tabulated enthalpies (of metal halides, carbonyls and RuO₄), all four methods put the way from the gaseous precursor to the film too far uphill, by a mean 1.6 to 1.9 eV a molecule (47% to 57% of the mean size). Their spread doesn't show this error, and how it's shared among the steps is unknown.", "That check is of clean faces. Among spectators only two values were checked, water's binding among O on Ru and CO's barrier to burning among O on Rh (with 0.44 of a layer, against the measured 0.5), and the mean absolute error was 0.18 eV (20% of the mean size) in rev-vdW-DF2, 0.33 (37%) in r²SCAN+rVV10, 0.18 (21%) in optB88-vdW and 0.27 (30%) in RPBE. These are too few for a pass.", "A lower arrangement may exist. A fragment that is no step's reactant has seldom had such a start.", "Of 161 random states and tops on covered faces, a search twice as long from another seed found one lower by over 0.1 eV for 29 (18%), by 1.12 eV at most, and only a higher one for 25. It found one for 1 of the 2 that had none.", "In 14 random cases with no spin in the narrower cells, VASP's r²SCAN+rVV10 gave the saddles' heights over their two ends within 0.008 eV of this program's on average (1.0% of their mean size), and 0.04 eV at worst."], "search": "The learned potential PET-MAD relaxed 56 starts, and then 32 changes to the lowest. The starts brought the free molecule down onto the layer or into a hole in it, or took its poses from the clean face, so a lower form may lie behind a barrier. Another learned potential relaxed the lowest again. DFT relaxed 4 of the proposed structures.", "reaction": "Ir(CH2CHCHCH2)Cp(g) → Ir(CH2CHCHCH2)(Cp)*", "its_energy_eV": {"covered": {"rev-vdW-DF2": -1.03, "r²SCAN+rVV10": -1.3, "optB88-vdW": -1.2, "RPBE": 0.6, "range": "1.90 eV, 184% of their mean size (0.27 eV without RPBE)", "signs": "differ, but only by RPBE's"}, "clean": {"rev-vdW-DF2": -1.01, "r²SCAN+rVV10": -1.34, "optB88-vdW": -1.06, "RPBE": 0.33}}, "rise_from_the_clean_face_eV": {"rev-vdW-DF2": -0.01, "r²SCAN+rVV10": 0.04, "optB88-vdW": -0.13, "RPBE": 0.27, "range": "0.40 eV, 356% of their mean size (0.17 eV without RPBE)", "signs": "differ"}, "in_rev-vdW-DF2": {"bonded": "C to 1 Ir", "bonded_on_the_clean_face": "C to 1 Ir", "bonds_to_the_slab_Å": {"C20–Ir(s)": [2.28]}, "own_bonds_Å": {"Ir1–C2": 2.16, "Ir1–C5": 2.14, "C2–C5": 1.43, "Ir1–C7": 2.14, "C5–C7": 1.44, "Ir1–C9": 2.16, "C7–C9": 1.43, "Ir1–C12": 2.18, "Ir1–C14": 2.25, "C12–C14": 1.42, "Ir1–C16": 2.25, "C14–C16": 1.44, "Ir1–C18": 2.18, "C16–C18": 1.42, "Ir1–C20": 2.33, "C12–C20": 1.48, "C18–C20": 1.48}, "bader_charge_e": 0.44, "bader_charges_e": {"Ir1": 0.56, "C2": -0.1, "C5": -0.07, "C7": -0.07, "C9": -0.1, "C12": -0.12, "C14": -0.06, "C16": -0.07, "C18": -0.12, "C20": -0.16}, "work_function_eV": {"the_layer_alone": 6.1, "with_it": 4.82}, "wavenumbers_cm-1": "30 33 59 61 79 89 131 146 183 302 332 333 362 402 404 463 492 551 574 647 720 782 791 803 824 837 839 889 908 911 917 922 955 956 961 981 1030 1036 1039 1040 1070 1161 1195 1218 1258 1337 1364 1364 1400 1408 1460 1465 2945 3026 3033 3076 3088 3114 3116 3118 3141 3151 3159", "to_the_nearest_spectators_Å": ["H21–C(l) 2.44", "H19–C(l) 2.64", "H15–O(l) 2.73"], "structure_Å": "Ir1 0.00 0.00 4.47; C2 -1.26 1.28 5.66; H3 -0.88 2.30 5.57; H4 -2.34 1.20 5.53; C5 -0.62 0.32 6.49; H6 -1.17 -0.46 7.02; C7 0.82 0.25 6.43; H8 1.34 -0.58 6.91; C9 1.49 1.14 5.53; H10 1.21 2.20 5.48; H11 2.54 0.95 5.32; C12 -1.25 -0.60 2.78; H13 -2.27 -0.25 2.65; C14 -0.86 -1.80 3.43; H15 -1.54 -2.53 3.89; C16 0.57 -1.90 3.40; H17 1.17 -2.69 3.83; C18 1.07 -0.75 2.72; H19 2.12 -0.51 2.56; C20 -0.06 0.00 2.14; H21 0.04 1.10 2.13; Ir(s) -0.18 -0.04 -0.13; C(l) -1.81 2.64 1.78; C(l) 3.92 -2.30 1.82; O(l) -4.11 -2.69 2.97"}, "run_times": ["a search for a fragment's layers with the learned potential PET-MAD (212 atoms): 5,103 s on 16 vCPUs (AMD EPYC).", "anneals by molecular dynamics, and relaxations with a learned potential, and not DFT (168 atoms): 141 s on one shared H100.", "relaxations with a learned potential, and not DFT, 2 runs (168 to 189 atoms): 1 to 5 s each on one shared H100.", "rev-vdW-DF2 relaxation of a slab in our DFT code, 8 runs (168 to 189 atoms): 200 to 3,256 s each on 16 vCPUs (AMD EPYC, Intel Xeon).", "a run of our DFT code that needed more memory, 3 runs (168 to 189 atoms): 357 to 475 s each on 16 vCPUs (Intel Xeon).", "rev-vdW-DF2 single point on a slab in our DFT code, with a search for lower electronic states, 2 runs (168 atoms): 722 to 909 s each on 32 vCPUs (AMD EPYC, Intel Xeon).", "a search for a fragment's poses with the learned potential PET-MAD (171 atoms): 1,483 s on 16 vCPUs (Intel Xeon).", "a search for a fragment's poses among spectators with the learned potential PET-MAD (189 atoms): 693 s on 16 vCPUs (Intel Xeon).", "r²SCAN+rVV10 single point on a slab in our DFT code, with a search for lower electronic states, 2 runs (168 to 189 atoms): 778 to 895 s each on 16 vCPUs (AMD EPYC).", "optB88-vdW single point on a slab in our DFT code, with a search for lower electronic states, 2 runs (168 to 189 atoms): 353 to 804 s each on 16 vCPUs (Intel Xeon).", "RPBE single point on a slab in our DFT code, with a search for lower electronic states, 2 runs (168 to 189 atoms): 222 to 244 s each on 16 vCPUs (AMD EPYC).", "rev-vdW-DF2 single point on a slab in our DFT code, with a search for lower electronic states (168 atoms): 229 s on 16 vCPUs (Intel Xeon).", "a run of our DFT code that needed more memory (189 atoms): 878 s on 32 vCPUs (Intel Xeon).", "rev-vdW-DF2 single point on a slab in our DFT code, with a search for lower electronic states (189 atoms): 636 s on 60 vCPUs (AMD EPYC).", "rev-vdW-DF2 force constants of an adsorbate by finite differences in our DFT code, 4 runs (189 atoms): 1,967 to 6,426 s each on 16 vCPUs (AMD EPYC, Intel Xeon)."]}